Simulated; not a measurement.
{"formula": "SrBiS2F", "space_group": "P4/nmm", "property": "lattice thermal conductivity", "of": {"temperature_K": 300}, "method": {"name": "harmonic phonons by finite displacements in r²SCAN+rVV10", "program": "Our DFT code for the forces and phonopy 4.13 for the interpolation, with our own scripts for the force constants and sums", "known_error": "In our tests of r²SCAN, 11 of 136 crystals with a measured structure had an imaginary mode, and in 7 crystals whose lowest mode was at 20i to 73i cm⁻¹, VASP's lay within 9 cm⁻¹ of it."}, "notes": ["The vibrations are calculated without spin–orbit coupling, which can shift them with such heavy atoms.", "The remaining notes are on the crystal's structure and ground state.", "The ground state's two gaps alone don't show whether spin–orbit coupling has inverted the bands.", "Without spin–orbit coupling, the gap in r²SCAN+rVV10 of a compound of Pb, Bi or Po can be far wider than the real one, as it is in PbTe and Bi₂Te₃.", "With spin–orbit coupling a gap in r²SCAN+rVV10 is usually too narrow, unless the bands are inverted, so it needn't be nearer the real one than the gap without."], "caution": "Some of these results are doubtful; see the notes after them.", "values": {"conductivity_W_per_m_K": null}, "structure": {"origin_choice": 2, "cell": {"a": 4.03, "c": 13.905}, "sites": [["Sr", "2c", 0.25, 0.25, 0.1031], ["Bi", "2c", 0.25, 0.25, 0.6315], ["S", "2c", 0.25, 0.25, 0.3891], ["S", "2c", 0.25, 0.25, 0.81], ["F", "2a", 0.75, 0.25, 0]], "relaxed_in": "r²SCAN+rVV10", "starting_structure": "a measured one from the Crystallography Open Database"}, "ground_state": {"method": "r²SCAN+rVV10", "program": "our DFT code", "energy_above_hull_meV_per_atom": 0, "magnetic_order": "none"}, "notes_on_the_results": {"notes": ["No conductivity was calculated, since the Boltzmann equation needs every phonon to be real.", "There are imaginary modes at 2 of the 8 wavevectors that were calculated. The lowest calculated mode is 70i cm⁻¹ at Z. It has 83% of its kinetic energy on S and 17% on Bi, and moves the atoms mostly perpendicular to c. S moves furthest. So the crystal would distort at 0 K, unless zero-point motion prevents it. Heat can make such a structure stable, which harmonic phonons can't show."]}, "run_times": {"this_property": ["Our DFT code, r²SCAN+rVV10 single point (10 atoms, 128 k-points): 12 s on 4 vCPUs (AMD EPYC).", "Our DFT code, r²SCAN+rVV10 single point, 41 runs: from 10 s (10 atoms, 128 k-points) to 41 s (40 atoms, 32 k-points) on 16 vCPUs, summing to 15 min.", "Our DFT code, r²SCAN DFPT permittivity and Born charges with their ground state (10 atoms, 128 k-points, 2,000-point k-mesh for the density and further k-points of its own for the field's response): 46 s on 16 vCPUs (AMD EPYC).", "phonopy, phonon spectrum and thermal properties from given force constants (10 atoms): 3 s on 4 vCPUs (AMD EPYC).", "phonopy, phonon density of states from given force constants (10 atoms): 2 s on 4 vCPUs (AMD EPYC).", "Together these used 4.2 vCPU-hours."]}}